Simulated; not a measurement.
{"formula": "CaMn7O12", "space_group": "Im-3", "property": "magnetic moments under pressure", "method": {"name": "r²SCAN+U (U = 1.7 eV on Mn), from cells of slightly less and more volume with the shape and atoms relaxed, at 0 K", "program": "dft", "known_error": "In our tests of r²SCAN on three strongly magnetic metals, the net moment's fall with pressure was within 12% of the measured one in two of them, but three times too small in YFe₂, and in 29 crystals whose d ln m/d ln V was 1 or more, another meta-GGA found no magnetic order in half, and typically differed by a factor of two in the rest."}, "notes": ["The remaining notes are on the crystal's structure and ground state.", "r²SCAN+U can choose the wrong magnetic order, or give one to a crystal that really has none."], "caution": "The crystal's structure or ground state is in some doubt; see the notes after the results.", "structure": {"cell": {"a": 7.388}, "sites": [["Ca", "2a", 0, 0, 0], ["Mn", "6b", 0, 0.5, 0.5], ["Mn", "8c", 0.25, 0.25, 0.25], ["O", "24g", 0, 0.1783, 0.309]], "relaxed_in": "r²SCAN+U (U = 1.7 eV on Mn)", "starting_structure": "a calculated one from the Materials Project"}, "values": {"log_moment_slope_with_log_volume": 0.34, "hydrostatic_bulk_modulus_GPa": 199}, "measured": ["Measured on CaMn7O12 (rhombohedral quadruple perovskite, R-3): bulk modulus 190 GPa (single crystal, 300 K, high-pressure single-crystal XRD)."], "ground_state": {"method": "r²SCAN+U", "program": "dft", "energy_above_hull_meV_per_atom": 0, "magnetic_order": "ferromagnetic", "kind_of_order_is_decided_in_this_method": false}, "notes_on_the_results": {"notes": ["With 2% less and more volume (steps of 0.02 in ln V), and the shape and atoms relaxed, in the same magnetic order, the pressure changes by +4.18 and −3.79 GPa, which is a bulk modulus of 199 GPa.", "The integral of the spin density's size, which is 1.45 μB per atom, changes by −0.67% when squeezed and by +0.71% when stretched, so d ln m/d ln V is 0.34. The net moment doesn't change.", "The remaining notes are on the crystal's structure and ground state.", "The Mn ions lie on a symmetry axis and, by a rough count from the net moment, may have their d level partly filled, and no run started from a Jahn–Teller distortion that alternates from ion to ion. So r²SCAN+U could have missed a gap that needs such a distortion, or an order of the orbitals or charges.", "The ground state's Fermi level lies about 1.0 eV above a gap of about 0.5 eV, with 3 electrons between them for every 20 atoms.", "The crystal comes out as a metal with its U, which suits insulators: a U favours moments, and an order of charges or orbitals that would open a gap can be missed."]}, "run_times": {"this_property": ["r²SCAN+U relaxation in a fixed cell, 3 runs (20 atoms, 8×8×8 k-mesh, spin-polarised): from 21 s (3 steps) to 34 s (4 steps) on 16 vCPUs (AMD EPYC), summing to 79 s."]}}